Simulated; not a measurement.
{"formula": "UNpSbN2", "space_group": "I4mm", "property": "orbital make-up of the electronic states", "method": {"name": "r²SCAN, with Löwdin's projections of the states", "program": "our DFT code", "known_error": "In our tests on 61 crystals, our DFT code and VASP agreed within 0.05 eV on a centre and 1 point on a share nine times in ten, but another choice of orbitals often changes a share by 10 to 60% of itself, and typically moves a centre by 0.1 eV, or by 0.3 for an early metal's d and 0.7 for a metal's p."}, "notes": ["Our DFT code projects the states on free atoms' orbitals, made orthogonal by Löwdin's method, and our own script averages over energy, so counts and shares are approximate.", "A shell's centre is the mean energy of the middle 80% of its filled states, over all its element's atoms, and its marks are the means around their 10% and 90% points. Its count includes its share of the bonds, so a formally empty shell has one too.", "What a shell has below the lowest energy that is counted, as in the 2s bands of N, O and F, is left out, so its count can be short.", "Energies are from the Fermi level, and states are counted down to −12 eV, or −17 for Sb 5s. A shell may have gaps between its marks, so its centre is a mean and needn't be a level. Weight in a distant band can pull a mark far out, and the centre too.", "In reality the 5f states of U and Np are much changed by spin–orbit coupling and by correlation, which are left out, so their figures are only a rough guide.", "Densities of states are of both spins, and are converged to about 5%, except beside narrow peaks and in dips. Those at the Fermi level are averaged over about 0.1 eV, so beside a steep edge they take in its tail.", "The rest of the states lies in shells that aren't named, such as most elements' outer s, or in no orbital, as between the atoms. Most metals' empty p shells aren't projected on, so their neighbours' counts and shares take in part of that weight.", "The d shells of U and Np are wide enough to take in part of the neighbours' states, so their weight in the filled states and at the Fermi level can be too high.", "These states are calculated without spin–orbit coupling, which would split Sb 5p.", "The remaining notes are on the crystal's structure and ground state.", "A partly filled 5f shell has several states in r²SCAN, and a calculation can end in one that is up to 0.1 eV per atom above the lowest, with another gap and another ranking of the magnetic orders. In our tests, r²SCAN's volumes for metals with moments on uranium, plutonium or americium ran from 6% too small to 15% too large. In our tests against measurement, r²SCAN bound U₂N₃ too strongly, by 0.12 to 0.15 eV per atom, though it had UN's formation energy right.", "The ground state's moments on uranium and neptunium are the spins alone, without the orbital moments that spin–orbit coupling brings. The real moments on uranium and neptunium, and their order, may be quite different, and in many such metals they vanish.", "DFT can miss strong correlation in the 5f bands of uranium and neptunium, so the real states at the Fermi level may be quite different.", "r²SCAN can give a metal moments that are too large, or that the real one lacks, and can choose the wrong order."], "caution": "The crystal's structure or ground state is in some doubt; see the notes after the results.", "values": {"filled_shells": {"U 6d": {"electrons_per_atom": 2.0, "centre_eV": -4.06, "lower_mark_eV": -6.8, "upper_mark_eV": -1.6}, "U 5f": {"electrons_per_atom": 2.7, "centre_eV": -1.62, "lower_mark_eV": -4.1, "upper_mark_eV": -0.4}, "Np 6d": {"electrons_per_atom": 1.9, "centre_eV": -3.8, "lower_mark_eV": -7.0, "upper_mark_eV": -1.3}, "Np 5f": {"electrons_per_atom": 3.9, "centre_eV": -1.28, "lower_mark_eV": -3.3, "upper_mark_eV": -0.6}, "Sb 5s": {"electrons_per_atom": 1.5, "centre_eV": -9.12, "lower_mark_eV": -9.6, "upper_mark_eV": -7.0}, "Sb 5p": {"electrons_per_atom": 3.4, "centre_eV": -2.11, "lower_mark_eV": -4.1, "upper_mark_eV": -0.8}, "N 2p": {"electrons_per_atom": 3.6, "centre_eV": -3.88, "lower_mark_eV": -5.0, "upper_mark_eV": -2.3}}, "states_at_the_fermi_level_per_eV_per_atom": 0.096, "mean_states_per_eV_per_atom_in_ranges_from_the_fermi_level": {"−1.5 to 0 eV": 0.78, "−0.3 to 0 eV": 0.12, "0 to 0.3 eV": 0.63, "0 to 1.5 eV": 1.69}, "shares_at_the_fermi_level_percent": {"Np 5f": 35, "U 5f": 34, "Sb 5p": 17, "Np 6d": 5, "U 6d": 3, "N 2p": 2, "Sb 5s": 1, "the rest": 2}, "states_at_the_fermi_level_per_eV_per_atom_of_its_element": {"U 6d": 0.016, "U 5f": 0.16, "Np 6d": 0.025, "Np 5f": 0.17, "Sb 5s": 0.003, "Sb 5p": 0.083, "N 2p": 0.006}}, "structure": {"cell": {"a": 3.888, "c": 12.604}, "sites": [["U", "2a", 0, 0, 0], ["Np", "2a", 0, 0, 0.318], ["Sb", "2a", 0, 0, 0.6627], ["N", "4b", 0, 0.5, 0.417]], "relaxed_in": "r²SCAN", "starting_structure": "a calculated one from the Alexandria database"}, "ground_state": {"method": "r²SCAN", "program": "our DFT code", "energy_above_hull_meV_per_atom": 0, "magnetic_order": "antiferromagnetic", "kind_of_order_is_decided_in_this_method": false}, "notes_on_the_results": {"notes": ["Within 1.5 eV of the Fermi level the density of states, per eV and atom and averaged over about 0.1 eV, is highest (3.61) at +1.30 eV.", "The remaining notes are on the crystal's structure and ground state.", "The magnetic order is undecided, since the states that were compared may fill their orbitals differently.", "A distortion to a lower symmetry strains the crystal by up to 0.3%, which is averaged out in the structure that is given.", "The ground state's bands, in r²SCAN, touch or overlap only slightly, and that functional can close a real gap."]}, "run_times": {"this_property": ["Our DFT code, r²SCAN single point with density of states (10 atoms, 243 k-points, 1,734-point k-mesh for the density of states, spin-polarised): 89 s on 16 vCPUs (Intel Xeon)."]}}